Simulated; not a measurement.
{"formula": "BaAgZn2", "space_group": "R3m", "property": "orbital make-up of the electronic states", "method": {"name": "r²SCAN, with Löwdin's projections of the states", "program": "our DFT code", "known_error": "In our tests on 61 crystals, our DFT code and VASP agreed within 0.05 eV on a centre and 1 point on a share nine times in ten, but another choice of orbitals often changes a share by 10 to 60% of itself, and typically moves a centre by 0.1 eV, or by 0.3 for an early metal's d and 0.7 for a metal's p."}, "notes": ["Our DFT code projects the states on free atoms' orbitals, made orthogonal by Löwdin's method, and our own script averages over energy, so counts and shares are approximate.", "A shell's centre is the mean energy of the middle 80% of its filled states, over all its element's atoms, and its marks are the means around their 10% and 90% points. Its count includes its share of the bonds, so a formally empty shell has one too.", "In our tests against measurement (in arXiv:1505.05245 and arXiv:2007.11150), r²SCAN put the d states of Zn and Cd 1.6 to 3.2 eV too high.", "Energies are from the Fermi level, and states are counted down to −12 eV, or −17 for Ba 5p and Zn 3d. A shell may have gaps between its marks, so its centre is a mean and needn't be a level. Weight in a distant band can pull a mark far out, and the centre too.", "Densities of states are of both spins, and are converged to about 5%, except beside narrow peaks and in dips. Those at the Fermi level are averaged over about 0.1 eV, so beside a steep edge they take in its tail.", "The empty d shell of Ba is projected on for the shares, and not for the counts.", "The d shell of Ba is wide enough to take in part of the neighbours' states, so its weight at the Fermi level can be too high.", "These states are calculated without spin–orbit coupling, which would split Ba 5p."], "caution": "Some of these results are doubtful; see the notes after them.", "values": {"filled_shells": {"Ba 5p": {"electrons_per_atom": 6.0, "centre_eV": -14.28, "lower_mark_eV": -14.4, "upper_mark_eV": -14.2}, "Ag 4d": {"electrons_per_atom": 9.9, "centre_eV": -5.16, "lower_mark_eV": -6.1, "upper_mark_eV": -4.6}, "Zn 3d": {"electrons_per_atom": 10.0, "centre_eV": -7.45, "lower_mark_eV": -7.9, "upper_mark_eV": -7.0}}, "states_at_the_fermi_level_per_eV_per_atom": 0.52, "mean_states_per_eV_per_atom_in_ranges_from_the_fermi_level": {"−1.5 to 0 eV": 0.42, "−0.3 to 0 eV": 0.65, "0 to 0.3 eV": 0.47, "0 to 1.5 eV": 0.64}, "shares_at_the_fermi_level_percent": {"Ba 5d": 42, "Ag 4d": 2, "Zn 3d": 1, "the rest": 55}, "states_at_the_fermi_level_per_eV_per_atom_of_its_element": {"Ba 5d": 0.88, "Ag 4d": 0.043, "Zn 3d": 0.006}}, "structure": {"cell": {"a": 4.511, "c": 17.442}, "sites": [["Ba", "3a", 0, 0, 0], ["Ag", "3a", 0, 0, 0.1915], ["Zn", "3a", 0, 0, 0.494], ["Zn", "3a", 0, 0, 0.8077]], "relaxed_in": "r²SCAN", "starting_structure": "a calculated one from the Alexandria database"}, "ground_state": {"method": "r²SCAN", "program": "our DFT code", "energy_above_hull_meV_per_atom": 55, "magnetic_order": "none"}, "notes_on_the_results": {"notes": ["Within 1.5 eV of the Fermi level the density of states, per eV and atom and averaged over about 0.1 eV, is highest (0.95) at +0.55 eV. It stays above half of that from +0.18 to +0.88 eV. Within 1.5 eV of the Fermi level it is lowest (0.31) at −0.90 eV.", "The rest of the states lies in shells that aren't named, such as most elements' outer s, or in no orbital, as between the atoms. At the Fermi level it is so large that the named shells are a poor description. Most metals' empty p shells aren't projected on, so their neighbours' counts and shares take in part of that weight."]}, "run_times": {"this_property": ["Our DFT code, r²SCAN single point with density of states, 2 runs (4 atoms, 9×9×9 k-mesh, 17×17×17 k-mesh for the density of states): 23 to 26 s each on 16 vCPUs (Intel Xeon).", "Of these, the runs added for the analysis of the shells (methods run: r²SCAN) used 6.1 vCPU-minutes.", "Of these, the runs added for the analysis of the Fermi level (methods run: r²SCAN) used 6.9 vCPU-minutes.", "A calculation may also rest on runs that weren't added for it."]}}